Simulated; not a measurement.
{"material": "amorphous SiO₂/largely crystalline HfO₂ with an oxide layer of 75% Sn and 25% W", "family": "dipole layers between amorphous silica and largely crystalline hafnia", "design": {"dopant": "Sn", "codopant": "W", "share": 25}, "added_cations_1e14_per_cm2": {"Sn": 5.44, "W": 1.81}, "method": "Learned potentials made this structure. NEP89 quenched the two films, and PET-MAD relaxed them, and then, with every mass set to 25 u, melted the middle of the stack at 5000 K, held it at 3200 K for 4.5 ps, cooled it to 1400 K in 9 ps and then to 100 K, and relaxed it. r²SCAN at 500 eV (PAW, Γ point, dipole correction) then relaxed it for up to 12 steps, towards 0.12 eV/Å. Atoms tagged 0 stayed where the potentials put them, and those tagged 2 moved as one body. The undoped stacks' and crystalline oxides' values were calculated beforehand in the DFT code, with the same PAW files. A threshold shift is the vacuum step of a blank, which is the same stack with a layer of HfO₂, less this stack's.", "check_against_measurements": "This method missed its check: for six elements, differences between mean shifts were 0.32 V off, where 0.25 was allowed and predicting no change gives 0.44. That supports a large change's direction, and not its size. The other quantities are unchecked. No measured shift was compared for Sn. No measured shift was compared for W.", "limits": "There is no silicon channel, gate metal or fixed charge, and the layer was put at the interface by hand. The potentials have no explicit long-range electrostatics. PET-MAD's energies favour large dipoles more than r²SCAN's do, so it probably exaggerates differences between layers. The slab's free faces can set its gap. The melt's height is fixed by an assumed volume for each oxide, which the added thickness mostly repeats.", "note": "This is one small glass. Its step scatters from glass to glass by 0.6 to 1.2 V, depending on the layer, so only the mean of many is a prediction. A state's shares are as the DFT code divides it among the atoms, and another division would give other shares.", "zero_of_the_shifts": "The blank only adds HfO₂ to HfO₂, which should shift nothing, yet its vacuum step lies 0.26 ± 0.05 V from that of the stack with no layer, for an unknown cause. So the zero of these shifts is unsure by about that much, and those from the blank were mostly more negative than the measured ones. This layer's mean shift is negative from the blank and positive from the stack with no layer, so the calculation doesn't show which way it moves a threshold.", "threshold_shift_of_all_cells_V": {"mean": -0.111, "standard_error": 0.076, "cells": 116, "mean_from_the_stack_with_no_layer": 0.153}, "r2SCAN": {"vacuum_step_hafnia_less_silica_eV": -1.123, "slab_gap_eV": 3.011, "highest_filled_state_shares": {"O": 0.95, "Si": 0.0, "Hf": 0.05, "Sn": 0.0, "W": 0.0}, "lowest_empty_state_shares": {"O": 0.45, "Si": 0.01, "Hf": 0.02, "Sn": 0.17, "W": 0.34}, "threshold_shift_V": -0.462, "largest_force_left_eV_per_angstrom": 0.111, "dopants": {"Sn": {"effective_coordination_number": 5.34, "oxygen_bond_angstrom": 2.049, "share_of_its_oxygens_on_Si": 0.27, "share_of_its_oxygens_on_Hf": 0.5}, "W": {"effective_coordination_number": 4.47, "oxygen_bond_angstrom": 1.855, "share_of_its_oxygens_on_Si": 0.18, "share_of_its_oxygens_on_Hf": 0.27}}, "Si_O_Si_bridges": 44, "oxygens_on_one_Si": 8, "O_O_bonds": 0}, "structure_from_the_learned_potentials": {"cell_angstrom": [10.5, 10.5, 30.0], "elements": "O O Si O O O O Si O O O Si O O O Si O Si Si O O O O O O O Si O Si Si O O O Si O O Si O Si O Si O O O O Si O O Si O Si O O O O Si O O Si O O Si Si O O Si Si O Si Si O O O Hf O Hf O Hf Hf Hf Hf Hf O O O O O Hf O O O O O O O Hf O Hf O Hf O Hf O O Hf O Hf O Hf O O O Hf O O O O Hf O O O O O Hf O Hf Hf O O O Hf O Hf O O O O Hf O Hf O O O O O O O O O Sn O O O O Sn Sn Sn O O O O Sn O W O O W O Sn O", "tags": "01110110011110011111010011011001010100000110011000001100011110110000110111122212122222121112121122212221112212111122212212121121121111112222212111111111111111111111111111", "positions_angstrom": [[8.967, 6.445, 8.444], [9.961, 0.1, 12.865], [1.629, 3.606, 12.356], [5.114, 6.671, 10.087], [9.405, 0.626, 8.33], [8.815, 6.041, 12.898], [9.338, 5.073, 10.568], [9.169, 3.607, 6.575], [5.308, 5.463, 5.616], [0.751, 8.532, 16.997], [8.276, 8.678, 12.865], [7.817, 7.224, 13.375], [4.938, 10.22, 14.525], [7.286, 8.563, 8.208], [1.901, 3.538, 7.857], [0.747, 0.669, 12.062], [8.373, 10.43, 10.788], [2.064, 4.364, 9.27], [9.604, 10.36, 9.736], [2.977, 9.442, 10.025], [4.008, 9.13, 7.696], [3.662, 4.684, 9.347], [6.119, 5.39, 8.049], [0.86, 5.498, 9.117], [4.95, 10.318, 11.494], [8.598, 3.383, 12.156], [3.455, 10.267, 8.692], [6.592, 4.786, 11.092], [3.416, 9.655, 11.574], [6.698, 5.622, 6.497], [3.082, 10.198, 5.535], [0.404, 0.503, 10.467], [2.336, 0.606, 7.868], [8.421, 10.22, 12.422], [7.866, 4.524, 6.15], [1.01, 2.146, 12.611], [9.377, 0.523, 6.703], [7.292, 7.122, 6.141], [1.704, 3.716, 6.254], [3.676, 7.601, 5.401], [1.979, 0.696, 6.273], [3.692, 8.507, 12.681], [6.383, 6.894, 12.616], [3.804, 6.419, 7.581], [4.608, 0.813, 9.215], [4.016, 8.873, 14.236], [6.502, 2.171, 10.754], [8.884, 2.026, 6.251], [8.414, 7.812, 9.118], [9.402, 3.874, 8.16], [4.685, 5.792, 8.772], [0.396, 0.261, 6.126], [1.886, 3.655, 10.729], [3.183, 5.818, 16.007], [2.661, 4.949, 5.691], [9.754, 5.168, 9.065], [0.123, 4.007, 5.893], [0.436, 4.658, 12.663], [7.013, 3.38, 11.788], [2.774, 3.98, 13.446], [7.624, 7.297, 10.434], [7.172, 8.71, 6.574], [9.436, 4.786, 12.133], [6.41, 3.211, 13.315], [8.358, 9.813, 6.205], [4.127, 9.036, 6.08], [3.829, 6.07, 5.998], [2.122, 2.226, 5.697], [6.41, 6.416, 11.058], [5.094, 1.309, 10.709], [5.762, 9.239, 5.908], [9.698, 8.762, 9.392], [3.816, 0.274, 17.015], [7.247, 2.994, 19.259], [0.167, 1.628, 20.885], [3.693, 9.346, 23.064], [0.192, 5.464, 24.544], [1.94, 1.509, 24.168], [3.667, 8.225, 19.332], [7.188, 4.102, 23.074], [5.339, 5.555, 20.403], [1.941, 6.761, 24.172], [8.931, 5.512, 22.593], [7.193, 7.909, 24.599], [8.929, 0.261, 22.581], [0.191, 7.907, 24.595], [3.594, 9.625, 20.936], [0.191, 4.098, 23.07], [3.333, 3.253, 17.071], [8.898, 9.504, 18.908], [6.934, 1.492, 15.521], [5.444, 8.231, 22.784], [4.837, 7.67, 14.838], [1.94, 5.511, 22.589], [2.046, 9.702, 18.808], [5.159, 6.83, 16.565], [7.188, 2.656, 24.597], [7.19, 9.348, 23.064], [8.937, 2.985, 22.781], [8.866, 5.738, 20.401], [8.94, 8.231, 22.78], [0.19, 9.346, 23.066], [7.185, 0.214, 24.539], [0.132, 4.37, 20.976], [7.268, 8.226, 18.768], [5.44, 9.175, 19.241], [8.936, 1.511, 24.167], [5.439, 2.985, 22.783], [1.978, 0.538, 20.458], [5.442, 5.513, 22.591], [7.15, 1.631, 20.765], [0.044, 6.905, 20.654], [0.104, 3.022, 19.427], [5.453, 4.861, 15.565], [3.692, 0.212, 24.537], [1.942, 2.982, 22.778], [0.191, 2.655, 24.59], [8.899, 0.428, 20.469], [5.438, 0.262, 22.579], [3.691, 7.906, 24.595], [8.929, 4.332, 18.955], [1.941, 8.232, 22.78], [7.205, 4.372, 20.916], [5.442, 6.76, 24.177], [1.73, 1.904, 18.954], [3.397, 3.182, 19.002], [5.439, 1.507, 24.167], [6.147, 1.156, 18.502], [3.539, 4.349, 20.883], [0.183, 0.214, 24.537], [5.538, 0.337, 20.418], [4.287, 2.077, 11.914], [1.836, 5.727, 20.54], [3.435, 8.065, 17.205], [2.593, 9.24, 15.02], [0.266, 9.627, 20.781], [7.188, 5.465, 24.555], [8.94, 6.762, 24.176], [3.688, 2.654, 24.597], [3.691, 4.098, 23.071], [1.938, 0.259, 22.584], [5.362, 3.926, 19.186], [3.691, 5.464, 24.546], [7.275, 9.591, 20.907], [7.258, 0.62, 13.016], [4.796, 2.443, 15.041], [8.995, 1.826, 18.956], [4.873, 6.615, 18.659], [2.183, 10.44, 12.272], [1.714, 6.734, 16.895], [7.855, 7.187, 14.988], [8.205, 4.386, 15.28], [3.612, 6.852, 20.796], [7.024, 6.443, 17.402], [5.814, 0.262, 16.717], [5.468, 1.342, 13.468], [0.12, 8.371, 19.132], [6.401, 8.869, 16.935], [7.112, 6.822, 20.249], [9.189, 7.025, 18.434], [1.802, 7.067, 18.909], [3.51, 3.963, 15.272], [6.88, 3.372, 17.237], [2.22, 9.933, 16.741], [1.722, 4.44, 18.977], [0.154, 5.72, 16.24], [6.702, 3.414, 15.508], [1.164, 0.725, 16.437], [8.737, 6.124, 16.441], [3.856, 1.555, 20.244]]}, "structure_after_r2SCAN": {"cell_angstrom": [10.5, 10.5, 30.0], "elements": "O O Si O O O O Si O O O Si O O O Si O Si Si O O O O O O O Si O Si Si O O O Si O O Si O Si O Si O O O O Si O O Si O Si O O O O Si O O Si O O Si Si O O Si Si O Si Si O O O Hf O Hf O Hf Hf Hf Hf Hf O O O O O Hf O O O O O O O Hf O Hf O Hf O Hf O O Hf O Hf O Hf O O O Hf O O O O Hf O O O O O Hf O Hf Hf O O O Hf O Hf O O O O Hf O Hf O O O O O O O O O Sn O O O O Sn Sn Sn O O O O Sn O W O O W O Sn O", "tags": "01110110011110011111010011011001010100000110011000001100011110110000110111122212122222121112121122212221112212111122212212121121121111112222212111111111111111111111111111", "positions_angstrom": [[8.967, 6.445, 8.444], [9.832, 0.115, 12.87], [1.454, 3.599, 12.247], [5.079, 6.711, 10.056], [9.405, 0.626, 8.33], [8.618, 5.975, 12.919], [9.231, 4.993, 10.537], [9.169, 3.607, 6.575], [5.308, 5.463, 5.616], [-0.048, 8.181, 16.723], [8.311, 8.6, 12.836], [7.681, 7.223, 13.367], [4.382, 9.961, 14.459], [7.286, 8.563, 8.208], [1.901, 3.538, 7.857], [0.626, 0.669, 12.077], [8.29, 10.412, 10.778], [2.052, 4.361, 9.253], [9.541, 10.366, 9.743], [2.861, 9.465, 9.973], [4.008, 9.13, 7.696], [3.642, 4.699, 9.371], [6.119, 5.39, 8.049], [0.86, 5.498, 9.117], [4.809, 10.228, 11.515], [8.389, 3.368, 12.222], [3.455, 10.267, 8.692], [6.423, 4.786, 11.202], [3.24, 9.617, 11.527], [6.698, 5.622, 6.497], [3.082, 10.198, 5.535], [0.317, 0.523, 10.484], [2.336, 0.606, 7.868], [8.319, 10.153, 12.411], [7.866, 4.524, 6.15], [0.868, 2.151, 12.617], [9.377, 0.523, 6.703], [7.292, 7.122, 6.141], [1.704, 3.716, 6.254], [3.676, 7.601, 5.401], [1.979, 0.696, 6.273], [3.344, 8.348, 12.508], [6.252, 6.998, 12.574], [3.804, 6.419, 7.581], [4.608, 0.813, 9.215], [3.434, 8.629, 14.109], [6.383, 2.145, 10.78], [8.884, 2.026, 6.251], [8.414, 7.812, 9.118], [9.402, 3.874, 8.16], [4.685, 5.792, 8.772], [0.396, 0.261, 6.126], [1.773, 3.586, 10.651], [2.447, 5.459, 15.972], [2.661, 4.949, 5.691], [9.754, 5.168, 9.065], [0.123, 4.007, 5.893], [0.262, 4.634, 12.597], [6.808, 3.34, 11.854], [2.616, 4.024, 13.274], [7.598, 7.248, 10.413], [7.172, 8.71, 6.574], [9.246, 4.749, 12.115], [6.139, 2.997, 13.325], [8.358, 9.813, 6.205], [4.127, 9.036, 6.08], [3.829, 6.07, 5.998], [2.122, 2.226, 5.697], [6.342, 6.432, 11.054], [5.002, 1.261, 10.727], [5.762, 9.239, 5.908], [9.68, 8.766, 9.422], [2.962, -0.076, 16.877], [6.316, 2.677, 19.144], [-0.774, 1.298, 20.697], [2.726, 8.986, 22.892], [-0.775, 5.105, 24.372], [0.974, 1.15, 23.995], [2.739, 7.9, 19.196], [6.222, 3.742, 22.902], [4.413, 5.22, 20.243], [0.975, 6.402, 24.0], [7.965, 5.152, 22.42], [6.227, 7.55, 24.426], [7.962, -0.098, 22.408], [-0.776, 7.548, 24.422], [2.621, 9.288, 20.77], [-0.776, 3.739, 22.897], [2.507, 2.823, 16.867], [8.028, 9.214, 18.741], [6.247, 1.195, 15.403], [4.477, 7.872, 22.611], [4.127, 7.357, 14.727], [0.973, 5.151, 22.416], [1.082, 9.371, 18.623], [4.328, 6.54, 16.478], [6.222, 2.297, 24.424], [6.224, 8.988, 22.892], [7.971, 2.626, 22.608], [7.954, 5.424, 20.27], [7.974, 7.872, 22.608], [-0.777, 8.987, 22.893], [6.219, -0.145, 24.366], [-0.793, 4.025, 20.8], [6.357, 7.983, 18.68], [4.493, 8.87, 19.104], [7.97, 1.152, 23.994], [4.473, 2.626, 22.61], [1.029, 0.207, 20.282], [4.476, 5.154, 22.418], [6.206, 1.284, 20.631], [-0.86, 6.577, 20.505], [-0.828, 2.7, 19.24], [4.758, 4.595, 15.474], [2.726, -0.148, 24.365], [0.976, 2.623, 22.605], [-0.775, 2.295, 24.417], [7.97, 0.114, 20.305], [4.472, -0.097, 22.406], [2.725, 7.547, 24.422], [8.007, 4.039, 18.814], [0.975, 7.872, 22.608], [6.253, 4.042, 20.762], [4.476, 6.401, 24.004], [0.795, 1.571, 18.774], [2.471, 2.831, 18.817], [4.472, 1.148, 23.995], [5.216, 0.869, 18.358], [2.601, 3.992, 20.702], [-0.784, -0.145, 24.365], [4.584, 0.023, 20.261], [4.129, 1.97, 11.893], [0.914, 5.379, 20.373], [2.566, 7.749, 17.052], [1.96, 8.985, 14.785], [-0.669, 9.29, 20.636], [6.221, 5.105, 24.382], [7.973, 6.403, 24.004], [2.721, 2.295, 24.424], [2.724, 3.739, 22.899], [0.971, -0.1, 22.412], [4.432, 3.613, 18.998], [2.724, 5.105, 24.374], [6.351, 9.231, 20.69], [7.059, 0.415, 13.011], [4.214, 2.203, 14.844], [8.048, 1.517, 18.808], [3.997, 6.328, 18.545], [2.073, 10.455, 12.274], [0.917, 6.386, 16.752], [7.593, 7.211, 14.967], [7.485, 4.25, 15.277], [2.674, 6.512, 20.647], [6.194, 6.216, 17.212], [4.968, 0.004, 16.554], [5.22, 1.041, 13.447], [-0.744, 8.075, 18.971], [5.552, 8.626, 16.85], [6.203, 6.484, 20.078], [8.323, 6.752, 18.322], [0.893, 6.747, 18.759], [2.887, 3.663, 15.168], [6.123, 3.041, 17.13], [1.385, 9.57, 16.495], [0.823, 4.111, 18.784], [-0.628, 5.33, 16.241], [6.03, 3.197, 15.407], [0.338, 0.356, 16.144], [7.997, 5.924, 16.405], [2.908, 1.217, 20.075]]}, "run_times": ["melt and quench of 2 cells with the learned potential PET-MAD, 64 runs (170 atoms): 2,104 to 5,144 s each on 4 vCPUs (AMD EPYC, Intel Xeon).", "r²SCAN relaxation, 128 runs (170 atoms): 124 to 938 s each on 16 vCPUs (AMD EPYC, Intel Xeon).", "HSE06 single point, 3 runs (170 atoms): 432 to 1,078 s each on 16 vCPUs (AMD EPYC, Intel Xeon)."]}